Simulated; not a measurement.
{"material": "perovskite SrSnO₃, as a (001) film at +1% biaxial strain", "wanted": "its permittivity, soft modes and gap, as a capacitor's dielectric", "series": ["perovskite SrMO₃, as a (001) film at +1% biaxial strain: M changes", "perovskite ASnO₃, as a (001) film at +1% biaxial strain: A changes", "perovskite SrSnO₃, as a (001) film under biaxial strain: the strain changes"], "method": "Plane-wave PAW DFT in VASP 6.6.1 (a patched build, r10), at 0 K and without spin, in a neutral periodic cell, Sr₄Sn₄O₁₂. It has a cutoff of 600 eV, mostly the GW potentials, a correction for Pulay stress, and 16 k-points, moved a quarter of a step off Γ. The learned potential PET-MAD searched for distortions from 34 shaken starts, in 2 orientations, and PBEsol relaxed its lowest 2 minima and went on from the lowest. Each functional relaxed the atoms and the lattice itself, and went on downhill wherever a vibration at Γ was unstable, alone or with a strain, whose stiffness was taken from the learned potential. So only distortions with this cell's period were tried. The film is a bulk cell with no surfaces, which can stretch and shear out of its plane. Its strain is counted from the stress-free cell's lattice in the same functional, made cubic at its own volume, and is positive in tension. Force constants are by central differences: along all 57 directions in PBEsol, and along the soft and polar ones (11 in r²SCAN+rVV10 and 11 in the LDA) in the others, with PBEsol's between the rest. Optical permittivities and Born charges are by perturbation theory, which VASP doesn't have for meta-GGAs. So each permittivity that is labelled r²SCAN+rVV10 has that functional's structure and forces, but PBEsol's optical part and Born charges on that structure. For fields of 1 MV/cm, the atoms are relaxed at fixed strain under the field's forces on their zero-field Born charges, with the symmetry that the field leaves. Gaps are on a finer mesh through Γ. A hybrid's is for the r²SCAN+rVV10 structure, as PBEsol's gap there plus the hybrid's change from it on a coarse mesh. The dielectric-dependent hybrid is PBE0 with its share of exact exchange set to 1 over PBEsol's mean optical permittivity there.", "definitions": "Permittivities are relative and at fixed strain, for one domain with classical ions at 0 K, and have no part from moving walls, hopping defects or carriers. a, b and c are the conventional axes of the ideal perovskite structure, as this cell deforms them. Where it shears them, values along a, b and c are along the three perpendicular directions that lie nearest to them. A mean is a third of the trace. A numerical range is for every force constant being 0.1 eV/Å² stiffer or softer, and a permittivity is given as over a value where a direction that carries a dipole is too flat to resolve. The permittivity between two fields is the change in electric displacement over the change in field, each applied to the relaxed cell. An axis's soft mode is the lowest transverse vibration that gives at least a tenth of the ions' permittivity along it, or else the one that gives most. Where several give about a tenth, a slight change in the forces can change which that is. Even with no strain, a film's plane can split equal vibrations, and so their share. A negative frequency is an imaginary one. A polar distortion is one that allows a polarisation which the ions on their ideal sites wouldn't, and may be only a dopant's off-centring. Shifts are from the nearest ideal sites, less the anions' mean shift. Their polarisation has no part from the electrons, and includes that of the atoms that move around a dopant or vacancy, which isn't ferroelectricity. Space groups hold within 0.012 Å, and coordinations are Hoppe's effective ones. A cell's framework is the bonds of the cations on Sn's sites, up to 1.3 times each one's mean length. The cell counts as its phase while it keeps most of the ideal framework's bonds, gains few others, and keeps roughly its shape, so it may be tilted, distorted, or rebuilt around a dopant.", "known_errors": ["Against measurements, where the first method is judged by marks that were set beforehand. In these checks alone, a cell with any polar distortion counts as having a 1/ε of 0, since none of the measured crystals is ferroelectric.", "1/ε of zirconates, hafnates, scandates and like perovskites at room temperature, in r²SCAN+rVV10, PBEsol and the LDA: 22 values are off by a mean 10%, 13% and 11%, or with signs −2.5%, −8% and −2.3% (mark 20%). That passes.", "1/ε between undoped oxides or their axes, in r²SCAN+rVV10, PBEsol and the LDA: 20 changes are off by 23%, 24% and 26% of their mean size (mark 50%); the sign is right in 20, 20 and 20 of 20 (mark 80%). That passes. Scored again afterwards, with each polar cell's own permittivity: 20 changes are off by 24%, 26% and 26% of their mean size; the sign is right in 20, 19 and 20 of 20.", "Anatase's soft mode under strain, with no measurement on strained rutile, in r²SCAN+rVV10, PBEsol and the LDA: 3 changes are off by 113%, 121% and 62% of their mean size (mark 50%); the sign is right in 3, 3 and 3 of 3 (mark 100%). That misses.", "The permittivity in a field has no check against measurements for such oxides.", "Undoped oxides' soft modes at room temperature, in r²SCAN+rVV10, PBEsol and the LDA: 11 values are off by a mean 17%, 27% and 15%, or with signs −14%, −27% and −9% (mark 15%). That misses.", "Lattice constants from rutile to RuO₂, IrO₂ and SnO₂, in r²SCAN+rVV10, PBEsol and the LDA: 6 changes are off by 10%, 17% and 16% of their mean size (mark 20%); the sign is right in 6, 6 and 6 of 6 (mark 100%). That passes.", "Undoped oxides' lattice constants at room temperature, in r²SCAN+rVV10, PBEsol and the LDA: 12 values are off by a mean 0.2%, 0.3% and 1.2%, or with signs −0.2%, −0.3% and −1.2% (mark 0.5%). That passes.", "Undoped oxides' optical permittivity, which for the first method is PBEsol's on its structure, in r²SCAN+rVV10, PBEsol and the LDA: 7 values are off by a mean 15%, 16% and 15%, or with signs 15%, 16% and 15% (mark 10%). That misses.", "Undoped oxides' gaps, mostly optical ones, in HSE06, the dielectric-dependent hybrid, r²SCAN+rVV10, PBEsol and the LDA: 18 values are off by a mean 8%, 6%, 29%, 42% and 40%, or with signs −2.6%, 3.0%, −29%, −42% and −40% (mark 10%); 11 changes are off by 38%, 20%, 38%, 48% and 43% of their mean size (mark 50%); the sign is right in 10, 11, 10, 9 and 10 of 11 (mark 80%). That passes.", "A ferroelectric cell's permittivity is that of one frozen domain. So a dopant or strain that makes it more polar can lower it here, and yet raise it at room temperature, by bringing the Curie point nearer. No such permittivity has a check against measurements.", "A finer k-mesh moved a soft mode's force constant by up to 0.1 eV/Å² in rutile, anatase and SrTiO₃, which is about 3% of a permittivity of 100, and 30% of one of 1,000. Equivalent axes can differ by as much. Four cases were repeated whole on finer meshes, which moved their gaps by under 1%.", "In the first 63 repeats in Quantum ESPRESSO, with other potentials, PBEsol's 1/ε differed by a median 3%. Soft crystals differed more: KTaO₃'s permittivity was about 330 here and 2,500 there, and BaO's 109 and 75.", "The learned potential slightly favours polar forms. Of the first 135 cells that were searched again from another seed, two ended lower, by 1 and 4 meV per formula unit. "], "static_permittivity_normal_to_the_film": {"r²SCAN+rVV10": 15.8, "PBEsol": 17.5, "LDA": 16.4}, "static_permittivity_along_a_b_c": {"r²SCAN+rVV10": [16.9, 16.9, 15.8], "PBEsol": [17.7, 17.7, 17.5], "LDA": [16.5, 16.5, 16.4]}, "mean_static_permittivity": {"r²SCAN+rVV10": 16.6, "PBEsol": 17.7, "LDA": 16.5}, "principal_static_permittivities": {"r²SCAN+rVV10": [15.2, 15.8, 18.6], "PBEsol": [16.5, 17.5, 19.0], "LDA": [15.4, 16.4, 17.7]}, "optical_permittivity_along_a_b_c": {"PBEsol on the r²SCAN+rVV10 structure": [4.51, 4.51, 4.46], "PBEsol": [4.57, 4.57, 4.51], "LDA": [4.44, 4.44, 4.38]}, "normal to the film": {"static_permittivity's_numerical_range": {"r²SCAN+rVV10": [15.6, 16.1], "PBEsol": [17.2, 17.9], "LDA": [16.1, 16.7]}, "permittivity_between_fields_of_±1_MV_per_cm": {"r²SCAN+rVV10": 16.1, "PBEsol": 17.4, "LDA": 16.2}, "polarisation_gained_in_each_field_uC_per_cm2": {"r²SCAN+rVV10": [1.33, 1.33], "PBEsol": [1.45, 1.45], "LDA": [1.35, 1.35]}, "energy_stored_in_each_field_J_per_cm3": {"r²SCAN+rVV10": [0.68, 0.68], "PBEsol": [0.72, 0.72], "LDA": [0.67, 0.67]}}, "soft_mode_along_a_b_c_per_cm": {"r²SCAN+rVV10": [145, 145, 144], "PBEsol": [147, 147, 136], "LDA": [154, 154, 142]}, "its_share_of_the_ions'_permittivity": {"r²SCAN+rVV10": [0.19, 0.19, 0.35], "PBEsol": [0.14, 0.14, 0.34], "LDA": [0.13, 0.13, 0.34]}, "the_cell's_lowest_and_highest_optical_vibration_per_cm": {"PBEsol": [90, 699]}, "gap_eV": {"r²SCAN+rVV10": 2.54, "PBEsol": 1.9, "LDA": 2.16, "HSE06": 3.49, "dielectric-dependent hybrid": 3.97}, "dielectric-dependent_hybrid's_share_of_exact_exchange": 0.222, "space_group": {"r²SCAN+rVV10": "Pnma", "PBEsol": "Pnma", "LDA": "Pnma"}, "a_b_c_A": {"r²SCAN+rVV10": [4.078, 4.078, 4.005], "PBEsol": [4.085, 4.085, 4.011], "LDA": [4.046, 4.046, 3.972]}, "angles_deg": {"r²SCAN+rVV10": [90.0, 90.0, 90.0], "PBEsol": [90.0, 90.0, 90.0], "LDA": [90.0, 90.0, 90.0]}, "volume_per_formula_unit_A3": {"r²SCAN+rVV10": 66.6, "PBEsol": 66.92, "LDA": 65.01}, "mean_polar_shift_of_Sn_along_a_b_c_A": {"r²SCAN+rVV10": [0.0, 0.0, 0.0], "PBEsol": [0.0, 0.0, 0.0], "LDA": [0.0, 0.0, 0.0]}, "mean_angle_at_the_anions_that_join_octahedra_deg": {"r²SCAN+rVV10": 158.1, "PBEsol": 155.9, "LDA": 155.7}, "as_a_film": {"normal_along_a_b_c": [0.0, 0.0, 1.0], "mean_stress_in_the_plane_GPa": {"r²SCAN+rVV10": 2.8, "PBEsol": 2.6, "LDA": 2.7}, "energy_over_the_stress-free_cell_meV_per_formula_unit": {"r²SCAN+rVV10": 11.1, "PBEsol": 10.3, "LDA": 10.7}}, "what_explains_them_in_r²SCAN+rVV10": {"by_element": {"Sr": {"mean_bond_A": 2.682, "shortest_bond_A": 2.516, "coordination": 8.4, "largest_shift_A": 0.15, "mean_PBEsol_born_charge_along_a_b_c_e": [2.55, 2.55, 2.48]}, "Sn": {"mean_bond_A": 2.064, "shortest_bond_A": 2.046, "coordination": 6.0, "largest_shift_A": 0.0, "mean_PBEsol_born_charge_along_a_b_c_e": [4.31, 4.31, 4.26]}, "O": {"largest_shift_A": 0.42, "mean_PBEsol_born_charge_along_a_b_c_e": [-2.29, -2.29, -2.25]}}, "framework's_bonds": {"ideal": 24, "lost": 0, "new": 0}, "valence_edge": {"over_the_mean_potential_at_the_oxygen_cores_eV": 121.79, "elements'_shares": {"O": 0.95}}, "conduction_edge": {"over_the_mean_potential_at_the_oxygen_cores_eV": 124.34, "elements'_shares": {"O": 0.5, "Sn": 0.46}}}, "changes": {"from": "perovskite SrSnO₃, as a (001) film at 0% biaxial strain", "1000 over the static permittivity normal to the film": {"r²SCAN+rVV10": 0.3, "PBEsol": -3.0, "LDA": -2.8, "methods_agree_on_the_sign": "too close to tell"}, "1000 over the mean static permittivity": {"r²SCAN+rVV10": -1.9, "PBEsol": -1.6, "LDA": -1.4, "methods_agree_on_the_sign": "yes"}, "the permittivity between fields of ±1 MV/cm normal to the film": {"r²SCAN+rVV10": 0.3, "PBEsol": 0.8, "LDA": 0.6, "methods_agree_on_the_sign": "too close to tell"}, "the gap, in eV": {"r²SCAN+rVV10": -0.13, "PBEsol": -0.1, "LDA": -0.1, "HSE06": -0.14, "dielectric-dependent hybrid": -0.17, "methods_agree_on_the_sign": "yes"}}, "r²SCAN+rVV10_structure": {"cell_A": [[4.078, 4.078, 0.0], [4.078, -4.078, 0.0], [0.0, 0.0, -8.011]], "fractional_positions": {"Sr": "0.9945 0.9740 0.5000; 0.0055 0.0260 0.0000; 0.5055 0.4740 0.5000; 0.4945 0.5260 0.0000", "Sn": "0.0000 0.5000 0.7500; 0.0000 0.5000 0.2500; 0.5000 0.0000 0.7500; 0.5000 0.0000 0.2500", "O": "0.0712 0.5145 0.5000; 0.9288 0.4855 0.0000; 0.2793 0.2789 0.7869; 0.4288 0.0145 0.5000; 0.2793 0.2789 0.2131; 0.5712 0.9855 0.0000; 0.2207 0.7789 0.7869; 0.2207 0.7789 0.2131; 0.7793 0.2211 0.7131; 0.7207 0.7211 0.7131; 0.7793 0.2211 0.2869; 0.7207 0.7211 0.2869"}}, "run_times": ["a search with the learned potential PET-MAD, 2 runs (20 atoms): 63 to 87 s each on 16 vCPUs (AMD EPYC, Intel Xeon).", "PBEsol relaxation in VASP, 5 runs (20 atoms): 147 to 254 s each on 16 vCPUs (AMD EPYC, Intel Xeon).", "PBEsol forces on displaced atoms in VASP, 4 runs (20 atoms): 472 to 1,072 s each on 16 vCPUs (AMD EPYC, Intel Xeon).", "r²SCAN+rVV10 relaxation in VASP, 2 runs (20 atoms): 568 to 648 s each on 16 vCPUs (AMD EPYC).", "PBEsol permittivity and Born charges by perturbation theory in VASP, 3 runs (20 atoms): 1,776 to 2,782 s each on 16 vCPUs (AMD EPYC).", "r²SCAN+rVV10 forces on displaced atoms in VASP, 6 runs (20 atoms): 492 to 982 s each on 16 vCPUs (AMD EPYC, Intel Xeon).", "r²SCAN+rVV10 relaxation under constant forces in VASP (20 atoms): 692 s on 16 vCPUs (AMD EPYC).", "r²SCAN+rVV10 levels on a fine mesh in VASP (20 atoms): 410 s on 16 vCPUs (AMD EPYC).", "PBEsol relaxation under constant forces in VASP (20 atoms): 175 s on 16 vCPUs (AMD EPYC).", "PBEsol levels on a fine mesh in VASP, 3 runs (20 atoms): 162 to 277 s each on 16 vCPUs (AMD EPYC).", "LDA relaxation in VASP, 2 runs (20 atoms): 181 to 261 s each on 16 vCPUs (AMD EPYC).", "LDA forces on displaced atoms in VASP, 4 runs (20 atoms): 175 to 669 s each on 16 vCPUs (AMD EPYC).", "LDA permittivity and Born charges by perturbation theory in VASP (20 atoms): 2,049 s on 16 vCPUs (AMD EPYC).", "LDA relaxation under constant forces in VASP (20 atoms): 173 s on 16 vCPUs (AMD EPYC).", "LDA levels on a fine mesh in VASP (20 atoms): 246 s on 16 vCPUs (AMD EPYC).", "HSE06 single point in VASP, 2 runs (20 atoms): 491 to 765 s each on 32 vCPUs (AMD EPYC, Intel Xeon).", "dielectric-dependent hybrid single point in VASP (20 atoms): 620 s on 32 vCPUs (AMD EPYC)."]}